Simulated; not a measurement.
{"title": "On α-AlF₃(01-12) with one added AlF₃ unit, Hhfac hands one hfac to one Al atom, and leaves with one of the surface's halogen atoms", "sort": "barrier of a ligand exchange", "process": "A model of a step in thermal atomic layer etching. Materials and reagents are varied systematically, so this pair needn't be a known or workable etch.", "equation": "F* + Hhfac → hfac* + HF", "notation": "A star marks what is bound to the surface. Each gas is the one written molecule, though some would condense or form dimers, as those of Al and Ga do strongly. hfac is hexafluoroacetylacetonate.", "surface": "α-AlF₃(01-12) with one added AlF₃ unit. The reacting atom is the added Al. It starts with 5 F as neighbours, of which 1 F is terminal. Only paths that hand the ligand to that atom were searched.", "series": [{"series": "On fluorides and fluorinated surfaces, Hhfac hands one hfac to a metal atom, and leaves with one of the surface's halogen atoms", "what_changes": "the surface", "here": "α-AlF₃(01-12) with one added AlF₃ unit"}, {"series": "On surfaces of AlF₃, Hhfac hands one hfac to a metal atom, and leaves with one of the surface's halogen atoms", "what_changes": "the face or the site", "here": "α-AlF₃(01-12) with one added AlF₃ unit"}, {"series": "On α-AlF₃(01-12) with one added AlF₃ unit, HL hands one L to one Al atom, and leaves with one of the surface's halogen atoms", "what_changes": "the ligand L", "here": "hfac"}], "method": {"slab": "The slab was cut from the crystal, at r²SCAN+rVV10's lattice, as a stoichiometric and nonpolar one whose ending the learned potential PET-MAD chose. Both its sides were relaxed in r²SCAN+rVV10 before its lowest atoms were held. One formula unit was then put on top, in the lowest place that the potential found, as a model of a rough surface. For this record DFT relaxed all but the 56 held atoms of the slab's 196 (Al₄₉F₁₄₇), in a periodic cell of 13.87 by 13.87 Å at 88° (1.92 nm²) that is 27.5 Å high.", "dft": "Plane-wave PAW DFT, with a cutoff of 570 eV (around which the plane waves fade out), the Γ point alone, Gaussian smearing of 0.02 eV and a dipole correction. Each gas is one molecule in a box, at the same cutoff. Structures were converged on r²SCAN+rVV10's own forces, to 0.03 eV/Å unless a doubt says otherwise, by our optimiser, in which a learned potential only chooses the next point. Each energy is then a single point with a search for lower electronic states, magnetic ones included. The values in HSE06-D3(BJ), rev-vdW-DF2, RPBE and ωB97M-V are such single points on r²SCAN+rVV10's structures, and not those methods' own minima or saddles. RPBE has no dispersion term, so can put a state that dispersion binds, as it does a large adsorbed molecule, far too high.", "search": "Paths were searched with the potential PET-MAD (PET-MAD-S 1.6, learned from r²SCAN without spin), with D3(BJ) added. From 30 choices of reacting atoms it relaxed 336 poses with the bonds half made, tried to climb from 66 of them to saddles, and drove the bonds from 30 other starts, and found 4 paths, repeats included. The choices were of these sorts: H goes to a terminal F of the same Al atom; H goes to a bridging F of the same Al atom; H goes to a bridging F that isn't bonded to that Al atom. 3 of the lowest paths were then tried in the DFT run that was kept. The record gives one that runs downhill from the gas if there is one, and otherwise the lowest, preferring those without side reactions. Each saddle has a negative curvature in DFT, and was followed down on both sides. A lower path, or another reaction altogether, may exist. Any barrier between the gas and the path's start wasn't searched for in DFT. Where a path's products lie above its saddle, it was ranked mostly by their energy in the potential. The potential also searched for deeper bound states, from about 30 starts in which the ligand had already passed. By the potential, none was deep enough for its rise to the products to exceed the path's largest.", "zero_point_terms": "They are harmonic, from the vibrations of 9 atoms at and around the reacting bonds, with all the others held. None is given for a value whose free molecule isn't wholly among those atoms.", "warnings": "The optimiser's points go through the program's interface for dynamics, which can warn of a trajectory's energy whenever the search jumps to an unrelated structure. A real change of electronic state at a given structure shows against its single point, and is then listed as a doubt."}, "known_errors": ["This sort missed our check against the temperatures at which chlorosilanes begin to exchange Cl for F on fluoride powders, which tests only an order. Over 14 cases, the path's highest point over the free reagent in r²SCAN+rVV10 put 16 of 22 like pairs (73%) in the measured order, where the mark was 75% and chance gives 50%. No other reagent or sort of surface was tested. Si(CH₃)₄, which doesn't react, lay above SiCl₄ on 5 of the 5 fluorides that have both values, where the mark was 5 of 6. No single step's measured barrier was found.", "A search with twice the effort and another seed led DFT to a highest saddle or a product over 0.1 eV lower in 8 of 28 repeated cases (by up to 1.19 eV), and to another sort of outcome in 3. On bare oxides alone, it found a lower one in 4 of 7. A finer k-mesh changed 14 cases' energies by 0.003 eV on average (0.4% of their mean size), and by at most 0.01.", "Molecules and crystals passed our check of the changes between like cases, against measured or tabulated enthalpies, which include the vibrations that these energies lack. r²SCAN+rVV10's mean errors, with their shares of the enthalpies' mean size, were 0.17 eV (5%) for 19 sublimations of halides, 0.10 eV (9%) for 13 gaseous dimers and adducts, 0.31 eV (33%) for 9 gas reactions that each exchange two to four F for Cl (half of it from InF₃ alone) and 0.33 eV (35%) for 4 reactions that form gaseous acetylacetonates. In the first two groups its values mostly lie above the enthalpies. On r²SCAN+rVV10's structures the four shares were 4, 8, 50 and 52% in HSE06-D3(BJ); 11, 10, 39 and 46% in rev-vdW-DF2; 43, 42, 41 and 53% in RPBE; 4, 5, 35 and 24% in ωB97M-V.", "Energies are electronic ones, extrapolated to no smearing, with no zero-point, thermal or entropy terms and no spin–orbit coupling. They hold for this slab and coverage, and the slab's size wasn't varied for this case."], "doubts": ["Some of these results are doubtful; see the notes after them."], "reacting_bonds": {"site_and_mechanism": "H goes to a terminal F of the same Al atom", "bonds_to_form": ["O210–Al193", "H197–F195"], "bonds_to_break": ["H197–O210"], "bonds_free_to_break_or_stay": ["F195–Al193"]}, "outcome": "One saddle was found on the path. The step's largest rise is from the adsorbed complex to the products apart.", "values": [{"quantity": "barrier", "definition": "The energy of the saddle less that of the adsorbed complex. The path itself starts 1.24 eV above the latter, and no barrier between those two was calculated.", "eV": {"r²SCAN+rVV10": 2.15, "HSE06-D3(BJ)": 2.21, "rev-vdW-DF2": 2.09, "RPBE": 2.15, "ωB97M-V": 2.11}, "agreement": "The slab's 4 methods with dispersion span 0.12 eV, or 6% of r²SCAN+rVV10's value.", "zero_point_term_to_add_eV": {"r²SCAN+rVV10": -0.1}}, {"quantity": "saddle's energy from the gas", "definition": "The energy of the saddle less that of the reactants apart. It's negative where the saddle lies below the gas's level.", "eV": {"r²SCAN+rVV10": 0.26, "HSE06-D3(BJ)": 0.62, "rev-vdW-DF2": 0.59, "RPBE": 1.89, "ωB97M-V": 0.34}, "agreement": "The slab's 4 methods with dispersion agree on the sign, and span 0.36 eV, or 138% of r²SCAN+rVV10's value. RPBE, without dispersion, has the same sign as r²SCAN+rVV10."}, {"quantity": "reverse barrier", "definition": "The energy of the saddle less that of the path's end.", "eV": {"r²SCAN+rVV10": 0.09, "HSE06-D3(BJ)": 0.11, "rev-vdW-DF2": 0.07, "RPBE": 0.12, "ωB97M-V": 0.16}, "agreement": "The slab's 4 methods with dispersion span 0.09 eV.", "zero_point_term_to_add_eV": {"r²SCAN+rVV10": -0.07}}, {"quantity": "largest rise", "definition": "Each method's own largest rise from one state to a later one, between the reactants and the products, among the states that it calculated. In r²SCAN+rVV10 it's from the adsorbed complex to the products apart.", "eV": {"r²SCAN+rVV10": 2.43, "HSE06-D3(BJ)": 2.34, "rev-vdW-DF2": 2.27, "RPBE": 2.15, "ωB97M-V": 2.29}, "agreement": "The slab's 4 methods with dispersion span 0.16 eV, or 7% of r²SCAN+rVV10's value.", "zero_point_term_to_add_eV": {"r²SCAN+rVV10": -0.1}}, {"quantity": "adsorption energy", "definition": "The energy of the adsorbed complex less that of the reactants apart. It's negative where the gas binds, before it reacts. Only places near the reacting sites were searched.", "eV": {"r²SCAN+rVV10": -1.88, "HSE06-D3(BJ)": -1.59, "rev-vdW-DF2": -1.5, "RPBE": -0.26, "ωB97M-V": -1.78}, "agreement": "The slab's 4 methods with dispersion agree on the sign, and span 0.38 eV, or 20% of r²SCAN+rVV10's value. RPBE, without dispersion, has the same sign as r²SCAN+rVV10."}, {"quantity": "reaction energy", "definition": "The energy of the products apart less that of the reactants apart. It's negative where the step releases energy. The surface after was relaxed from this path's end, and may not be in its lowest form.", "eV": {"r²SCAN+rVV10": 0.55, "HSE06-D3(BJ)": 0.75, "rev-vdW-DF2": 0.77, "RPBE": 1.65, "ωB97M-V": 0.51}, "agreement": "The slab's 4 methods with dispersion agree on the sign, and span 0.26 eV, or 47% of r²SCAN+rVV10's value. RPBE, without dispersion, has the same sign as r²SCAN+rVV10."}, {"quantity": "reaction energy before anything leaves", "definition": "The energy of the path's end less that of the reactants apart.", "eV": {"r²SCAN+rVV10": 0.17, "HSE06-D3(BJ)": 0.51, "rev-vdW-DF2": 0.52, "RPBE": 1.78, "ωB97M-V": 0.18}, "agreement": "The slab's 4 methods with dispersion agree on the sign, and span 0.35 eV, at least twice the size of r²SCAN+rVV10's value. RPBE, without dispersion, has the same sign as r²SCAN+rVV10."}, {"quantity": "desorption energy of what leaves", "definition": "The energy of the products apart less that of the path's end. It includes the surface's relaxation afterwards, and no barrier to it was searched for.", "eV": {"r²SCAN+rVV10": 0.37, "HSE06-D3(BJ)": 0.24, "rev-vdW-DF2": 0.25, "RPBE": -0.12, "ωB97M-V": 0.33}, "agreement": "The slab's 4 methods with dispersion agree on the sign, and span 0.13 eV, or 35% of r²SCAN+rVV10's value. RPBE, without dispersion, has the opposite sign to r²SCAN+rVV10.", "zero_point_term_to_add_eV": {"r²SCAN+rVV10": -0.07}}, {"quantity": "reaction energy once the surface has settled", "definition": "The same equation's energy, with the surface after in the lowest form that a separate search found for the ligand on that atom. It was relaxed by DFT, at a cutoff of 570 eV throughout, and no path to it was calculated. This record's doubts don't cover that form. In that form the metal atom has moved by 1.6 Å, and the value includes that.", "eV": {"r²SCAN+rVV10": -0.66, "rev-vdW-DF2": -0.42, "RPBE": 0.69, "HSE06-D3(BJ)": -0.37, "ωB97M-V": -0.64}, "agreement": "The slab's 4 methods with dispersion agree on the sign, and span 0.29 eV, or 44% of r²SCAN+rVV10's value. RPBE, without dispersion, has the opposite sign to r²SCAN+rVV10."}], "rate_constants": {"about": "log₁₀ of rates in s⁻¹ over one saddle at one site, by harmonic transition-state theory. Each takes its method's energies, and r²SCAN+rVV10's quantum vibrations of the atoms that the zero-point terms cover, with those under 50 cm⁻¹ raised to that. The spread is that of the methods with dispersion. It isn't the whole error, since tunnelling, other paths, anharmonic motion and the other atoms' entropy are left out. None is given where a barrier is too low for the theory, or from a molecule that the method binds by under 3kT. They haven't been checked against measurements, and aren't rates of growth or etching.", "tables": [{"of": "From the adsorbed complex over the saddle. The molecule can desorb instead, so this doesn't rank gases by how readily they react. The products lie above this saddle, so the whole step can be far slower.", "rates": [{"celsius": 150, "log10_per_second": {"r²SCAN+rVV10": -11.8, "HSE06-D3(BJ)": -12.6, "rev-vdW-DF2": -11.2, "RPBE": -11.9, "ωB97M-V": -11.4}, "spread_in_decades": 1.4}, {"celsius": 250, "log10_per_second": {"r²SCAN+rVV10": -7.1, "HSE06-D3(BJ)": -7.7, "rev-vdW-DF2": -6.6, "RPBE": -7.2, "ωB97M-V": -6.8}, "spread_in_decades": 1.1}, {"celsius": 350, "log10_per_second": {"r²SCAN+rVV10": -4.0, "HSE06-D3(BJ)": -4.4, "rev-vdW-DF2": -3.5, "RPBE": -4.0, "ωB97M-V": -3.7}, "spread_in_decades": 0.9}]}, {"of": "Backwards from the path's end over the saddle. The molecule can desorb instead, so this doesn't rank gases by how readily they react.", "rates": [{"celsius": 150, "log10_per_second": {"r²SCAN+rVV10": null, "HSE06-D3(BJ)": 11.9, "rev-vdW-DF2": null, "RPBE": null, "ωB97M-V": 11.3}}, {"celsius": 250, "log10_per_second": {"r²SCAN+rVV10": null, "HSE06-D3(BJ)": 12.0, "rev-vdW-DF2": null, "RPBE": null, "ωB97M-V": 11.5}}, {"celsius": 350, "log10_per_second": {"r²SCAN+rVV10": null, "HSE06-D3(BJ)": 12.0, "rev-vdW-DF2": null, "RPBE": null, "ωB97M-V": 11.6}}]}]}, "states": {"about": "All of these are r²SCAN+rVV10's, unless a key names another method. An atom's number is its place in the cell, and a bonded neighbour is any atom within about 1.3 times the sum of the covalent radii, which at a saddle can be a mere contact. Energies count from the surface before the step, with any arriving gas far away. An imaginary wavenumber is from DFT's curvature along a direction that the optimiser's model gave, so its size is a lower limit. Stiff vibrations are the harmonic ones above 1300 cm⁻¹, of the atoms around the reacting bonds alone. A slab's gap and edges are those of the whole thin slab at its k-points, surface states and underside included, so they aren't the material's own. Where a molecule has no bound empty level, its LUMO is a state of its box. The dipole is the whole cell's, and is positive where its positive end is on top.", "in_order": [{"state": "the surface before the step", "is": "a minimum", "lengths_Å": {"F195–Al193": 1.63}, "bonded_neighbours_Å": {"Al193": "F195 1.63, F181 1.83, F196 1.84, F194 1.84, F183 1.85", "F195": "Al193 1.63"}, "bader_charges_e": {"Al193": 2.64, "F195": -0.86}, "gap_eV": {"r²SCAN+rVV10": 6.67, "HSE06-D3(BJ)": 8.11}, "band_edges_from_the_vacuum_eV": {"r²SCAN+rVV10": {"highest_filled": -9.94, "lowest_empty": -3.27}, "HSE06-D3(BJ)": {"highest_filled": -11.13, "lowest_empty": -3.02}}, "dipole_e_Å": 0.18}, {"state": "the arriving gas", "is": "a molecule of C₅H₂O₂F₆", "lengths_Å": {"H197–O210": 1.01}, "stiff_vibrations_per_cm": [1419, 1541, 2887], "bonded_neighbours_Å": {"H197": "O210 1.01", "O210": "H197 1.01, C205 1.31"}, "bader_charges_e": {"H197": 0.65, "O210": -1.16}, "homo_lumo_gap_eV": {"r²SCAN+rVV10": 3.76, "HSE06-D3(BJ)": 4.67}}, {"state": "the adsorbed complex", "is": "a minimum off the path, the lowest that was found with the gas whole, which may lie at another site", "energy_eV": -1.88, "lengths_Å": {"H197–O210": 1.01, "O198–Al44": 1.87, "H197–F182": 1.5}, "stiff_vibrations_per_cm": [1341, 1533, 2929], "bonded_neighbours_Å": {"Al44": "F172 1.78, F97 1.78, F171 1.80, F175 1.82, F173 1.83, O198 1.87", "F182": "Al46 1.71", "H197": "O210 1.01", "O198": "C199 1.26, Al44 1.87", "O210": "H197 1.01, C205 1.28"}, "bader_charges_e": {"Al44": 2.66, "F182": -0.85, "H197": 0.69, "O198": -1.33, "O210": -1.19, "sum over the atoms from the gas": -0.01}, "gap_eV": {"r²SCAN+rVV10": 3.43, "HSE06-D3(BJ)": 4.3}, "dipole_e_Å": 0.85, "other_bonds_since_the_reactants": "Al44–O198 formed"}, {"state": "the path's start", "is": "a minimum", "energy_eV": -0.64, "lengths_Å": {"O210–Al193": 3.92, "H197–F195": 2.39, "H197–O210": 0.97, "F195–Al193": 1.64}, "other_bonds_since_the_reactants": "Al17–F203 formed"}, {"state": "the saddle", "is": "a saddle", "energy_eV": 0.26, "lengths_Å": {"O210–Al193": 1.93, "H197–F195": 1.09, "H197–O210": 1.28, "F195–Al193": 1.88}, "angles_deg": {"H197–O210–Al193": 76, "F195–Al193–O210": 69, "O210–H197–F195": 132, "Al193–F195–H197": 82}, "imaginary_wavenumber_per_cm": 403, "stiff_vibrations_per_cm": [1441, 1935], "bonded_neighbours_Å": {"Al193": "F181 1.82, F194 1.87, F183 1.87, F195 1.88, F196 1.89, O210 1.93", "F195": "H197 1.09, Al193 1.88", "H197": "F195 1.09", "O210": "C205 1.33, Al193 1.93"}, "bader_charges_e": {"Al193": 2.65, "F195": -0.78, "H197": 0.7, "O210": -1.33}, "gap_eV": {"r²SCAN+rVV10": 3.26, "HSE06-D3(BJ)": 4.61}, "dipole_e_Å": 1.13, "other_bonds_since_the_reactants": "Al17–F203 formed"}, {"state": "the path's end", "is": "a minimum", "energy_eV": 0.17, "lengths_Å": {"O210–Al193": 1.8, "H197–F195": 0.94, "H197–O210": 1.83, "F195–Al193": 2.1}, "stiff_vibrations_per_cm": [1445, 3665], "bonded_neighbours_Å": {"Al193": "O210 1.80, F181 1.81, F183 1.85, F194 1.87, F196 1.90, F195 2.10", "F195": "H197 0.94, Al193 2.10", "H197": "F195 0.94", "O210": "C205 1.32, Al193 1.80"}, "bader_charges_e": {"Al193": 2.65, "F195": -0.76, "H197": 0.76, "O210": -1.38}, "gap_eV": {"r²SCAN+rVV10": 3.31, "HSE06-D3(BJ)": 4.56}, "dipole_e_Å": 1.21, "other_bonds_since_the_reactants": "Al17–F203 formed"}, {"state": "the surface after the step", "is": "a minimum", "lengths_Å": {"O210–Al193": 1.73}, "stiff_vibrations_per_cm": [1438], "bonded_neighbours_Å": {"Al193": "O210 1.73, F181 1.78, F194 1.83, F183 1.84, F196 1.85", "O210": "C205 1.32, Al193 1.73"}, "bader_charges_e": {"Al193": 2.64, "O210": -1.37}, "gap_eV": {"r²SCAN+rVV10": 3.41, "HSE06-D3(BJ)": 4.57}, "band_edges_from_the_vacuum_eV": {"r²SCAN+rVV10": {"highest_filled": -7.59, "lowest_empty": -4.18}, "HSE06-D3(BJ)": {"highest_filled": -8.36, "lowest_empty": -3.79}}, "dipole_e_Å": 0.77, "other_bonds_since_the_reactants": "Al17–F203 formed"}, {"state": "the leaving gas", "is": "a molecule of HF", "lengths_Å": {"H197–F195": 0.92}, "stiff_vibrations_per_cm": [4093], "bonded_neighbours_Å": {"F195": "H197 0.92", "H197": "F195 0.92"}, "bader_charges_e": {"F195": -0.72, "H197": 0.72}, "homo_lumo_gap_eV": {"r²SCAN+rVV10": 9.74, "HSE06-D3(BJ)": 10.74}}]}, "structures": {"about": "Positions in Å of the reacting groups and the atoms that hold them, with the vacuum along +z. The minima and saddles are r²SCAN+rVV10's. The slab is periodic in its plane, so two bonded atoms may be printed a cell apart.", "the path's start": "Al17 7.37 0.37 14.68; F181 3.49 0.85 16.39; F183 1.02 3.39 16.57; Al193 2.28 2.09 16.94; F194 1.06 0.84 16.41; F195 2.30 2.11 18.58; F196 3.58 3.27 16.41; H197 3.46 1.60 20.60; O198 5.80 -0.30 18.43; C199 6.39 0.75 18.36; C200 7.85 0.68 17.82; F201 8.43 1.84 17.61; F202 8.61 -0.09 18.55; F203 7.82 0.00 16.52; C204 5.96 2.06 18.76; C205 4.92 2.25 19.61; C206 4.52 3.67 19.99; F207 5.47 4.24 20.75; F208 4.33 4.44 18.93; F209 3.38 3.66 20.72; O210 4.28 1.27 20.21; H211 6.49 2.93 18.40", "the saddle": "Al17 7.36 0.37 14.67; F181 3.46 0.83 16.34; F183 1.11 3.37 16.57; Al193 2.32 2.04 17.07; F194 1.09 0.80 16.41; F195 1.30 1.97 18.65; F196 3.57 3.25 16.36; H197 2.28 2.12 19.11; O198 5.41 0.03 18.03; C199 6.15 0.97 18.15; C200 7.66 0.72 17.85; F201 8.39 1.80 17.73; F202 8.20 -0.11 18.70; F203 7.75 0.03 16.58; C204 5.84 2.31 18.63; C205 4.59 2.74 18.88; C206 4.33 4.11 19.49; F207 5.45 4.77 19.79; F208 3.60 4.87 18.66; F209 3.61 3.96 20.62; O210 3.47 2.08 18.62; H211 6.65 3.01 18.79", "the path's end": "Al17 7.35 0.37 14.68; F181 3.48 0.84 16.32; F183 1.12 3.35 16.60; Al193 2.34 2.03 17.06; F194 1.12 0.79 16.40; F195 0.98 1.77 18.64; F196 3.60 3.26 16.32; H197 1.62 1.94 19.32; O198 5.30 -0.03 18.06; C199 6.02 0.93 18.16; C200 7.54 0.69 17.88; F201 8.28 1.77 17.80; F202 8.06 -0.16 18.73; F203 7.68 0.02 16.60; C204 5.69 2.28 18.59; C205 4.44 2.75 18.81; C206 4.25 4.15 19.39; F207 5.39 4.81 19.57; F208 3.45 4.88 18.59; F209 3.63 4.04 20.58; O210 3.28 2.16 18.59; H211 6.50 2.97 18.74"}, "notes_on_the_results": {"doubts": ["The path's start lies 1.24 eV above the adsorbed complex. No path up to it was converged, so a higher saddle may lie there.", "In the adsorbed complex, from which the barrier counts, the gas is bonded to Al44 and not to the reacting site. It binds there by 1.88 eV in r²SCAN+rVV10, so much of that value may be its release, and not the reaction's own barrier.", "This path leaves the surface 1.21 eV above its lowest form, so its reaction energy, and any rise to its products, overstate what the exchange has to cost once the metal atom can move."]}, "run_times": ["search for a molecule's low forms with the learned potential OrbMol-v2, 2 runs (2 to 15 atoms): 16 to 82 s each on 8 vCPUs (AMD EPYC).", "search for the step's paths with the learned potential PET-MAD and D3(BJ), 2 runs (211 atoms): 13,478 to 19,215 s each on 16 vCPUs (AMD EPYC).", "r²SCAN+rVV10 relaxation, with the learned potential PET-MAD choosing the steps, 15 runs (196 to 211 atoms): 115 to 489 s each on 16 vCPUs (AMD EPYC, Intel Xeon).", "r²SCAN+rVV10 single point, with a search for lower electronic states, 18 runs (196 to 211 atoms): 101 to 497 s each on 16 vCPUs (AMD EPYC, AMD EPYC 9755, Intel Xeon, Intel Xeon 6975P-C).", "r²SCAN+rVV10 relaxation of a molecule in the DFT code, with the learned potential PET-MAD choosing the steps, 4 runs (2 to 15 atoms): 15 to 44 s each on 8 vCPUs (AMD EPYC, Intel Xeon).", "r²SCAN+rVV10 single point of a molecule in the DFT code, with a search for lower electronic states, 5 runs (2 to 15 atoms): 14 to 38 s each on 8 vCPUs (AMD EPYC, Intel Xeon).", "r²SCAN+rVV10 search for saddles and their ends in the DFT code, with the learned potential PET-MAD choosing the steps, 2 runs (211 atoms): 1,970 to 16,457 s each on 16 vCPUs (AMD EPYC, Intel Xeon).", "search for the lowest product with the learned potential PET-MAD and D3(BJ) (211 atoms): 611 s on 16 vCPUs (Intel Xeon).", "rev-vdW-DF2 single point of a molecule in the DFT code, with a search for lower electronic states, 4 runs (2 to 15 atoms): 13 to 33 s each on 8 vCPUs (AMD EPYC, Intel Xeon).", "RPBE single point of a molecule in the DFT code, with a search for lower electronic states, 4 runs (2 to 15 atoms): 8 to 12 s each on 8 vCPUs (AMD EPYC, Intel Xeon).", "HSE06-D3(BJ) single point of a molecule in the DFT code, with a search for lower electronic states, 2 runs (15 atoms): 17 to 19 s each on one H200.", "ωB97M-V single point of a molecule in the DFT code, with a search for lower electronic states, 2 runs (15 atoms): 18 to 22 s each on one H200.", "HSE06-D3(BJ) single point of a molecule in the DFT code, with a search for lower electronic states, 3 runs (2 atoms): 19 to 31 s each on 8 vCPUs (AMD EPYC, Intel Xeon).", "ωB97M-V single point of a molecule in the DFT code, with a search for lower electronic states, 3 runs (2 atoms): 44 to 71 s each on 8 vCPUs (AMD EPYC, Intel Xeon).", "rev-vdW-DF2 single point, with a search for lower electronic states, 6 runs (196 to 211 atoms): 75 to 315 s each on 16 vCPUs (AMD EPYC, Intel Xeon).", "RPBE single point, with a search for lower electronic states, 6 runs (196 to 211 atoms): 62 to 178 s each on 16 vCPUs (AMD EPYC, Intel Xeon).", "HSE06-D3(BJ) single point, with a search for lower electronic states, 3 runs (196 atoms): 17 to 19 s each on one H200.", "ωB97M-V single point, with a search for lower electronic states, 3 runs (196 to 211 atoms): 44 to 60 s each on one H100.", "HSE06-D3(BJ) single point, with a search for lower electronic states, 2 runs (209 to 211 atoms): 23 s each on one H100.", "r²SCAN+rVV10 force constants by finite differences in the DFT code, 8 runs (196 to 211 atoms): 732 to 1,747 s each on 16 vCPUs (AMD EPYC, Intel Xeon, Intel Xeon 6975P-C).", "r²SCAN+rVV10 force constants by finite differences in the DFT code, 4 runs (2 to 15 atoms): 64 to 146 s each on 8 vCPUs (AMD EPYC, Intel Xeon).", "ωB97M-V single point, with a search for lower electronic states, 3 runs (196 to 209 atoms): 41 to 63 s each on one H200.", "rev-vdW-DF2 single points on 4 structures in the DFT code, with a search for lower electronic states (211 atoms): 896 s on 16 vCPUs (Intel Xeon).", "RPBE single points on 4 structures in the DFT code, with a search for lower electronic states (211 atoms): 273 s on 16 vCPUs (AMD EPYC).", "HSE06-D3(BJ) single points on 4 structures in the DFT code, with a search for lower electronic states (211 atoms): 84 s on one H100.", "ωB97M-V single points on 4 structures in the DFT code, with a search for lower electronic states (211 atoms): 236 s on one H100.", "search for bound states with the learned potential PET-MAD and D3(BJ) (211 atoms): 925 s on 16 vCPUs (AMD EPYC).", "search for low forms with the learned potential PET-MAD and D3(BJ) (209 atoms): 7,557 s on 16 vCPUs (AMD EPYC).", "HSE06-D3(BJ) single point, with a search for lower electronic states (209 atoms): 870 s on 16 vCPUs (AMD EPYC).", "a run of the DFT code that needed more memory (209 atoms): 855 s on 16 vCPUs (AMD EPYC).", "r²SCAN+rVV10 relaxation of a molecule in the DFT code, with the learned potential OrbMol-v2 choosing the steps, 2 runs (2 to 15 atoms): 12 to 27 s each on 16 vCPUs (AMD EPYC).", "r²SCAN+rVV10 single point of a molecule in the DFT code, with a search for lower electronic states (15 atoms): 29 s on 16 vCPUs (AMD EPYC).", "rev-vdW-DF2 single point of a molecule in the DFT code, with a search for lower electronic states (15 atoms): 20 s on 16 vCPUs (AMD EPYC).", "RPBE single point of a molecule in the DFT code, with a search for lower electronic states (15 atoms): 13 s on 16 vCPUs (AMD EPYC)."]}